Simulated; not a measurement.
{"formula": "CoTeSe", "space_group": "P2_13", "property": "Bader charges", "method": {"name": "r²SCAN, with Bader's analysis of the density", "program": "our DFT code", "known_error": "In our tests on over 100 crystals, our DFT code's and VASP's mean charges of an element differed by 0.01 e in the median, and by about 0.3 e at most, in perchlorates, where our DFT code's match a calculation with all the electrons."}, "notes": ["A Bader charge is not an oxidation state: in a salt it's usually smaller, and in an alloy it also counts how the atoms share the space.", "Our own script averages the atoms' charges, and gives any maximum of the density on a bond between two like atoms of a non-metal or metalloid to those atoms.", "Electrons between the atoms, as in an electride, count as an atom's unless the density has a maximum there.", "The values leave out spin–orbit coupling.", "The remaining notes are on the crystal's structure and ground state.", "Without a U, r²SCAN can turn an insulating sulfide or selenide with moments into a metal, as r²SCAN did GaV₄S₈ in our tests, though most such metals had no gap in HSE06 either.", "r²SCAN can give a metal moments that are too large, or that the real one lacks, and can choose the wrong order."], "caution": "The crystal's structure or ground state is in some doubt; see the notes after the results.", "structure": {"cell": {"a": 6.14}, "sites": [["Co", "4a", 0.0077, 0.0077, 0.0077], ["Te", "4a", 0.3737, 0.3737, 0.3737], ["Se", "4a", 0.6219, 0.6219, 0.6219]], "relaxed_in": "r²SCAN", "starting_structure": "a calculated one from the Alexandria database"}, "values": {"mean_charges_e": {"Co": 0.4, "Te": 0.11, "Se": -0.5}, "mean_basin_volumes_Å3": {"Co": 12.0, "Te": 24.2, "Se": 21.7}}, "ground_state": {"method": "r²SCAN", "program": "our DFT code", "energy_above_hull_meV_per_atom": 22, "magnetic_order": "ferromagnetic"}, "notes_on_the_results": {"notes": ["The remaining notes are on the crystal's structure and ground state.", "The Co ions lie on a symmetry axis and, by a rough count from the net moment, may have their d level partly filled, and no run started from a Jahn–Teller distortion that alternates from ion to ion. So r²SCAN could have missed a gap that needs such a distortion, or an order of the orbitals or charges."]}, "run_times": {"this_property": ["Our DFT code, r²SCAN single point with Bader charges (12 atoms, 432 k-points, spin-polarised): 78 s on 16 vCPUs (Intel Xeon)."]}}